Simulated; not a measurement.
{"formula": "Cu2MgSn3S8", "space_group": "R-3m", "property": "large polarons", "method": {"name": "r²SCAN, by Fröhlich's model and Feynman's solution of it, from the band masses, the Born charges and the vibrations at Γ", "program": "dft", "known_error": "In our tests on six simple semiconductors and halides, the electrons' coupling lay within 20% of the value that follows from measurements in five (listed by Devreese, arXiv:cond-mat/0004497) and was half of it in CuCl (whose measured phonon we took from memory), and holes, edges of d or f bands and compounds of Pb, Bi or Po weren't tested."}, "notes": ["Spin–orbit coupling is left out. Where an edge is made of the levels of Sn, other than s levels, it can change that carrier's mass severalfold, and the other values change with the mass.", "Masses are in electron masses, at the polar phonons' energy from each band edge, and α is the Fröhlich coupling. The model leaves out short-range forces, which can trap a carrier whatever its α.", "Here k is in the reciprocal vectors of the cell that is given.", "The remaining notes are on the crystal's structure and ground state.", "r²SCAN puts Cu's and Ag's filled d levels too high, so such a compound's gap is typically 0.6 to 1.1 eV too narrow, and can close."], "caution": "Some of these results are doubtful; see the notes after them.", "structure": {"cell": {"a": 7.408, "c": 17.951}, "sites": [["Cu", "6c", 0, 0, 0.388], ["Mg", "3a", 0, 0, 0], ["Sn", "9d", 0.5, 0, 0.5], ["S", "6c", 0, 0, 0.2509], ["S", "18h", 0.1606, 0.8394, 0.0849]], "relaxed_in": "r²SCAN", "starting_structure": "a guess, made by putting other elements into another crystal's structure, and relaxing or resizing it with learned potentials"}, "values": {"electron_frohlich_coupling": 0.351, "electron_polaron_binding_meV": 11, "electron_polaron_mass_m_e": 0.15, "hole_frohlich_coupling": null, "hole_polaron_binding_meV": null, "hole_polaron_mass_m_e": null, "mean_longitudinal_polar_phonon_meV": 30}, "ground_state": {"method": "r²SCAN", "program": "dft", "energy_above_hull_meV_per_atom": 0, "magnetic_order": "none"}, "notes_on_the_results": {"notes": ["ε∞ is 8.94 and ε₀ is 14.4, and 1/ε∞ − 1/ε₀, as a mean over directions, is 0.0420. The longitudinal polar modes that screen most lie between 12 and 44 meV. One mean stands for them only roughly.", "Electrons, at Γ: the conductivity mass is 0.14, and α uses ⟨√m⟩² = 0.15. Summed over the polar modes, α is 0.35, and with a mean phonon of 30 meV the length √(ħ/2mω) is 29.5 Å. The polaron is bound by 10.6 meV, and its mass is 0.15.", "Holes, at a point near k = (0.17, 0, 0.79): the conductivity mass is 0.87, and α uses ⟨√m⟩² = 1.2. Summed over the polar modes, α is 1.02, and with a mean phonon of 30 meV the length √(ħ/2mω) is 10.3 Å. The polaron is bound by 30.7 meV, and its mass is 1.1. With the band's anisotropy, the coupling is taken to add to the polaron's mass as α = 1.36 would in a round band. By direction and band, the masses run from about 0.38 to 4.4 or more, so one mass stands for them only roughly. None of these numbers for the holes counts as a value, since in r²SCAN another valley at a point near k = (0.21, 0.21, 0), or a flat stretch of the band, lies within 0.05 eV of their edge, and the model leaves that out.", "With so narrow a calculated gap, ε∞ and a light band's mass can be far off, and the polarons' values with them.", "The remaining notes are on the crystal's structure and ground state.", "The crystal's relaxation moved far from the starting structure."]}, "run_times": {"this_property": ["r²SCAN DFPT Γ-point phonons, permittivity and Born charges with their ground state (14 atoms, 108 k-points, 6×6×6 k-mesh for the density and further k-points of its own for the field's response): 1.8 min on 16 vCPUs (Intel Xeon).", "r²SCAN single point with band energies, 2 runs (14 atoms, 108 k-points): 17 s (bands at 56 k-points) and 21 s (bands at 197 k-points) on 16 vCPUs (Intel Xeon).", "r²SCAN single point with band energies, 3 runs (14 atoms, 108 k-points): from 8 s (bands at 1 k-point) to 26 s (bands at 11 k-points) on 4 vCPUs (Intel Xeon), summing to 43 s.", "Together these used 42 vCPU-minutes."]}}